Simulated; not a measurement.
{"material": "amorphous Ga₀.₉Ca₀.₁O₁.₄₅ on GaN", "family": "amorphous insulators on GaN and silicon carbide", "design": {"channel": "GaN", "host": "Ga", "guest": "Ca", "share": 0.1, "nitrogen": 0}, "what": "one periodic stack of amorphous Ga₀.₉Ca₀.₁O₁.₄₅ and GaN(0001), with two interfaces", "formula": "Ca5Ga166H18N120O83", "method": "Quenched from the melt with the learned potential PET-MAD, and partly relaxed in r²SCAN with the channel's inner planes held. The barriers use this stack's line-up, HSE06 edges for the channel, and dielectric-dependent PBE0 edges for the vibrating glass. The channel is two mirrored halves, whose backs are capped with hydrogen and face each other across a gap.", "check_against_measurements": {"summary": "Barriers for holes were compared with 18 photoemission values from three groups, mostly of simple oxides on GaN. A change of insulator within one group's values was 0.63 eV off, against 1.03 eV for predicting no change, but among the metal oxides alone it was hardly better than predicting no change. Barriers for electrons failed the same check (1.6 eV off, no better than no change), and oxynitrides, the interface's own dipole and the other properties are unchecked.", "properties": {"barrier for holes": {"bar": "missed, with an error in a change of 0.63 eV, where 0.5 was allowed and predicting no change gives 1.03", "least_change_taken_as_resolved": "0.65 eV"}}, "failed": {"barrier for electrons": "an error in a change of 1.63 eV, against a bar of 0.50 and 1.60 for predicting no change"}}, "known_limit": "Against 12 measured cases on GaN and SiC, ten of this method's conduction edges were within about 0.8 eV, as often high as low. MgO's was about 3 eV too low, and that of an oxide of Al and Ti 1.5 eV too high. So a change in the barrier for electrons between insulators was no better than predicting none.", "caveats": ["By our own rule, a cell is partly crystallised if its cations' strongest Bragg peak is over half a perfect crystal's. Glassy ones have 0.15 to 0.4 of it, and some lie between.", "The hybrid's gaps of these glasses can miss those of real films by about 2 eV either way. Silica's is 9.9 eV against a measured 8.9 (Afanas'ev and Stesmans, 2000), and MgO's barriers on GaN are 2.3 eV for holes and 0.1 for electrons, against a measured 1.2 and 2.8 (Supardan and colleagues, 2019)."], "against_photoemission": "This very pair wasn't compared. In the check's Ga₂O₃ on GaN, the insulator's conduction edge over the channel's valence edge is 0.38 eV below one group's measured value, and the barrier for holes is within 0.1 eV of one group's measured value. This design may miss by another amount.", "quench_ps": 13.8, "partly_crystallised": false, "strongest_bragg_peak_of_the_cations": 0.242, "barriers_ev": {"electrons": 0.394, "holes": 1.313}, "r2scan_gap_at_one_k_point_ev": 2.236, "largest_force_left_ev_angstrom": 0.025, "structure_from_learned_potential": {"lattice_angstrom": [[9.567, 5.524, 0.0], [-9.567, 5.524, 0.0], [0.0, 0.0, 46.237]], "sites_fractional": [["Ga", 0.0023, 0.4983, 0.6058], ["Ga", 0.1656, 0.8301, 0.6035], ["Ga", 0.0018, 0.9982, 0.6056], ["Ga", 0.1649, 0.3347, 0.6069], ["Ga", 0.3395, 0.671, 0.6057], ["Ga", 0.3346, 0.1649, 0.6071], ["Ga", 0.4962, 0.496, 0.6101], ["Ga", 0.6702, 0.8338, 0.6065], ["Ga", 0.5016, 0.004, 0.6065], ["Ga", 0.6659, 0.3377, 0.6081], ["Ga", 0.83, 0.6654, 0.6073], ["Ga", 0.8358, 0.1731, 0.609], ["N", 0.1704, 0.6661, 0.5918], ["N", 0.334, 0.999, 0.5921], ["N", 0.1685, 0.167, 0.5935], ["N", 0.3337, 0.5007, 0.5938], ["N", 0.5057, 0.8389, 0.593], ["N", 0.498, 0.3327, 0.5933], ["N", 0.661, 0.6629, 0.5933], ["N", 0.836, 0.0041, 0.594], ["N", 0.6689, 0.1713, 0.5939], ["N", 0.8341, 0.5008, 0.5936], ["N", 0.9971, 0.83, 0.592], ["N", 0.0002, 0.3316, 0.5919], ["Ga", 0.1671, 0.666, 0.5501], ["Ga", 0.334, 0.0005, 0.5503], ["Ga", 0.1673, 0.167, 0.551], ["Ga", 0.3339, 0.4998, 0.5513], ["Ga", 0.5009, 0.8343, 0.5507], ["Ga", 0.5, 0.3337, 0.5513], ["Ga", 0.6652, 0.6655, 0.5512], ["Ga", 0.8336, 0.0012, 0.5513], ["Ga", 0.6677, 0.1679, 0.5514], ["Ga", 0.8332, 0.5, 0.5512], ["Ga", 0.9988, 0.8324, 0.5502], ["Ga", 0.9999, 0.3326, 0.5505], ["N", 0.0, 0.5, 0.5368], ["N", 0.1667, 0.8333, 0.5368], ["N", 0.0, 0.0, 0.5368], ["N", 0.1667, 0.3333, 0.5368], ["N", 0.3333, 0.6667, 0.5368], ["N", 0.3333, 0.1667, 0.5368], ["N", 0.5, 0.5, 0.5368], ["N", 0.6667, 0.8333, 0.5368], ["N", 0.5, 0.0, 0.5368], ["N", 0.6667, 0.3333, 0.5368], ["N", 0.8333, 0.6667, 0.5368], ["N", 0.8333, 0.1667, 0.5368], ["Ga", 0.0, 0.5, 0.4945], ["Ga", 0.1667, 0.8333, 0.4945], ["Ga", 0.0, 0.0, 0.4945], ["Ga", 0.1667, 0.3333, 0.4945], ["Ga", 0.3333, 0.6667, 0.4945], ["Ga", 0.3333, 0.1667, 0.4945], ["Ga", 0.5, 0.5, 0.4945], ["Ga", 0.6667, 0.8333, 0.4945], ["Ga", 0.5, 0.0, 0.4945], ["Ga", 0.6667, 0.3333, 0.4945], ["Ga", 0.8333, 0.6667, 0.4945], ["Ga", 0.8333, 0.1667, 0.4945], ["N", 0.1667, 0.6667, 0.4806], ["N", 0.3333, 1.0, 0.4806], ["N", 0.1667, 0.1667, 0.4806], ["N", 0.3333, 0.5, 0.4806], ["N", 0.5, 0.8333, 0.4806], ["N", 0.5, 0.3333, 0.4806], ["N", 0.6667, 0.6667, 0.4806], ["N", 0.8333, 1.0, 0.4806], ["N", 0.6667, 0.1667, 0.4806], ["N", 0.8333, 0.5, 0.4806], ["N", 0.0, 0.8333, 0.4806], ["N", 1.0, 0.3333, 0.4806], ["Ga", 0.1667, 0.6667, 0.4383], ["Ga", 0.3333, 1.0, 0.4383], ["Ga", 0.1667, 0.1667, 0.4383], ["Ga", 0.3333, 0.5, 0.4383], ["Ga", 0.5, 0.8333, 0.4383], ["Ga", 0.5, 0.3333, 0.4383], ["Ga", 0.6667, 0.6667, 0.4383], ["Ga", 0.8333, 1.0, 0.4383], ["Ga", 0.6667, 0.1667, 0.4383], ["Ga", 0.8333, 0.5, 0.4383], ["Ga", 0.0, 0.8333, 0.4383], ["Ga", 1.0, 0.3333, 0.4383], ["N", 0.0, 0.5, 0.4245], ["N", 0.1667, 0.8333, 0.4245], ["N", 0.0, 0.0, 0.4245], ["N", 0.1667, 0.3333, 0.4245], ["N", 0.3333, 0.6667, 0.4245], ["N", 0.3333, 0.1667, 0.4245], ["N", 0.5, 0.5, 0.4245], ["N", 0.6667, 0.8333, 0.4245], ["N", 0.5, 0.0, 0.4245], ["N", 0.6667, 0.3333, 0.4245], ["N", 0.8333, 0.6667, 0.4245], ["N", 0.8333, 0.1667, 0.4245], ["Ga", 0.0, 0.5, 0.3821], ["Ga", 0.1667, 0.8333, 0.3821], ["Ga", 0.0, 0.0, 0.3821], ["Ga", 0.1667, 0.3333, 0.3821], ["Ga", 0.3333, 0.6667, 0.3821], ["Ga", 0.3333, 0.1667, 0.3821], ["Ga", 0.5, 0.5, 0.3821], ["Ga", 0.6667, 0.8333, 0.3821], ["Ga", 0.5, 0.0, 0.3821], ["Ga", 0.6667, 0.3333, 0.3821], ["Ga", 0.8333, 0.6667, 0.3821], ["Ga", 0.8333, 0.1667, 0.3821], ["N", 0.1667, 0.6667, 0.3683], ["N", 0.3333, 1.0, 0.3683], ["N", 0.1667, 0.1667, 0.3683], ["N", 0.3333, 0.5, 0.3683], ["N", 0.5, 0.8333, 0.3683], ["N", 0.5, 0.3333, 0.3683], ["N", 0.6667, 0.6667, 0.3683], ["N", 0.8333, 1.0, 0.3683], ["N", 0.6667, 0.1667, 0.3683], ["N", 0.8333, 0.5, 0.3683], ["N", 0.0, 0.8333, 0.3683], ["N", 1.0, 0.3333, 0.3683], ["H", 0.3333, 1.0, 0.3462], ["H", 0.1667, 0.1667, 0.3462], ["H", 0.3333, 0.5, 0.3462], ["H", 0.5, 0.8333, 0.3462], ["H", 0.6667, 0.6667, 0.3462], ["H", 0.6667, 0.1667, 0.3462], ["H", 0.8333, 0.5, 0.3462], ["H", 0.0, 0.8333, 0.3462], ["H", 1.0, 0.3333, 0.3462], ["Ga", 0.0022, 0.5057, 0.999], ["Ga", 0.166, 0.8344, 0.0006], ["Ga", 0.0023, 0.002, 0.0001], ["Ga", 0.1647, 0.3376, 0.0005], ["Ga", 0.335, 0.6707, 0.0024], ["Ga", 0.3332, 0.1703, 0.9999], ["Ga", 0.492, 0.4958, 0.9991], ["Ga", 0.6692, 0.8348, 0.9995], ["Ga", 0.5035, 0.0036, 0.0001], ["Ga", 0.6679, 0.3346, 0.001], ["Ga", 0.8368, 0.6722, 1.0], ["Ga", 0.8377, 0.1695, 0.0003], ["N", 0.1674, 0.6698, 0.0146], ["N", 0.3357, 0.003, 0.013], ["N", 0.1659, 0.1708, 0.0138], ["N", 0.3313, 0.5016, 0.0146], ["N", 0.5039, 0.8373, 0.014], ["N", 0.4999, 0.3337, 0.0141], ["N", 0.6636, 0.6643, 0.0127], ["N", 0.8351, 0.0013, 0.0135], ["N", 0.6697, 0.1677, 0.0142], ["N", 0.8357, 0.5041, 0.0134], ["N", 0.0009, 0.8371, 0.0149], ["N", 0.9991, 0.3384, 0.014], ["Ga", 0.1662, 0.6668, 0.0564], ["Ga", 0.3338, 0.0005, 0.0557], ["Ga", 0.1665, 0.1671, 0.056], ["Ga", 0.3333, 0.4998, 0.0564], ["Ga", 0.5011, 0.8343, 0.0562], ["Ga", 0.4998, 0.3334, 0.0561], ["Ga", 0.6661, 0.666, 0.0554], ["Ga", 0.8337, 0.0001, 0.0559], ["Ga", 0.6672, 0.1667, 0.0562], ["Ga", 0.8343, 0.5009, 0.0558], ["Ga", 0.0, 0.8338, 0.0565], ["Ga", 0.9999, 0.3344, 0.0561], ["N", 0.0, 0.5, 0.07], ["N", 0.1667, 0.8333, 0.07], ["N", 0.0, 0.0, 0.07], ["N", 0.1667, 0.3333, 0.07], ["N", 0.3333, 0.6667, 0.07], ["N", 0.3333, 0.1667, 0.07], ["N", 0.5, 0.5, 0.07], ["N", 0.6667, 0.8333, 0.07], ["N", 0.5, 0.0, 0.07], ["N", 0.6667, 0.3333, 0.07], ["N", 0.8333, 0.6667, 0.07], ["N", 0.8333, 0.1667, 0.07], ["Ga", 0.0, 0.5, 0.1123], ["Ga", 0.1667, 0.8333, 0.1123], ["Ga", 0.0, 0.0, 0.1123], ["Ga", 0.1667, 0.3333, 0.1123], ["Ga", 0.3333, 0.6667, 0.1123], ["Ga", 0.3333, 0.1667, 0.1123], ["Ga", 0.5, 0.5, 0.1123], ["Ga", 0.6667, 0.8333, 0.1123], ["Ga", 0.5, 0.0, 0.1123], ["Ga", 0.6667, 0.3333, 0.1123], ["Ga", 0.8333, 0.6667, 0.1123], ["Ga", 0.8333, 0.1667, 0.1123], ["N", 0.1667, 0.6667, 0.1262], ["N", 0.3333, 1.0, 0.1262], ["N", 0.1667, 0.1667, 0.1262], ["N", 0.3333, 0.5, 0.1262], ["N", 0.5, 0.8333, 0.1262], ["N", 0.5, 0.3333, 0.1262], ["N", 0.6667, 0.6667, 0.1262], ["N", 0.8333, 1.0, 0.1262], ["N", 0.6667, 0.1667, 0.1262], ["N", 0.8333, 0.5, 0.1262], ["N", 0.0, 0.8333, 0.1262], ["N", 1.0, 0.3333, 0.1262], ["Ga", 0.1667, 0.6667, 0.1685], ["Ga", 0.3333, 1.0, 0.1685], ["Ga", 0.1667, 0.1667, 0.1685], ["Ga", 0.3333, 0.5, 0.1685], ["Ga", 0.5, 0.8333, 0.1685], ["Ga", 0.5, 0.3333, 0.1685], ["Ga", 0.6667, 0.6667, 0.1685], ["Ga", 0.8333, 1.0, 0.1685], ["Ga", 0.6667, 0.1667, 0.1685], ["Ga", 0.8333, 0.5, 0.1685], ["Ga", 0.0, 0.8333, 0.1685], ["Ga", 1.0, 0.3333, 0.1685], ["N", 0.0, 0.5, 0.1824], ["N", 0.1667, 0.8333, 0.1824], ["N", 0.0, 0.0, 0.1824], ["N", 0.1667, 0.3333, 0.1824], ["N", 0.3333, 0.6667, 0.1824], ["N", 0.3333, 0.1667, 0.1824], ["N", 0.5, 0.5, 0.1824], ["N", 0.6667, 0.8333, 0.1824], ["N", 0.5, 0.0, 0.1824], ["N", 0.6667, 0.3333, 0.1824], ["N", 0.8333, 0.6667, 0.1824], ["N", 0.8333, 0.1667, 0.1824], ["Ga", 0.0, 0.5, 0.2247], ["Ga", 0.1667, 0.8333, 0.2247], ["Ga", 0.0, 0.0, 0.2247], ["Ga", 0.1667, 0.3333, 0.2247], ["Ga", 0.3333, 0.6667, 0.2247], ["Ga", 0.3333, 0.1667, 0.2247], ["Ga", 0.5, 0.5, 0.2247], ["Ga", 0.6667, 0.8333, 0.2247], ["Ga", 0.5, 0.0, 0.2247], ["Ga", 0.6667, 0.3333, 0.2247], ["Ga", 0.8333, 0.6667, 0.2247], ["Ga", 0.8333, 0.1667, 0.2247], ["N", 0.1667, 0.6667, 0.2385], ["N", 0.3333, 1.0, 0.2385], ["N", 0.1667, 0.1667, 0.2385], ["N", 0.3333, 0.5, 0.2385], ["N", 0.5, 0.8333, 0.2385], ["N", 0.5, 0.3333, 0.2385], ["N", 0.6667, 0.6667, 0.2385], ["N", 0.8333, 1.0, 0.2385], ["N", 0.6667, 0.1667, 0.2385], ["N", 0.8333, 0.5, 0.2385], ["N", 0.0, 0.8333, 0.2385], ["N", 1.0, 0.3333, 0.2385], ["H", 0.3333, 1.0, 0.2606], ["H", 0.1667, 0.1667, 0.2606], ["H", 0.3333, 0.5, 0.2606], ["H", 0.5, 0.8333, 0.2606], ["H", 0.6667, 0.6667, 0.2606], ["H", 0.6667, 0.1667, 0.2606], ["H", 0.8333, 0.5, 0.2606], ["H", 0.0, 0.8333, 0.2606], ["H", 1.0, 0.3333, 0.2606], ["O", 0.4755, 0.8333, 0.9065], ["Ga", 0.5714, 0.8655, 0.7422], ["O", 0.0856, 0.2221, 0.8591], ["O", 0.8913, 0.9453, 0.7447], ["O", 0.7092, 0.056, 0.7391], ["O", 0.5346, 0.005, 0.9594], ["Ga", 0.5029, 0.4105, 0.8731], ["Ca", 0.6617, 0.5036, 0.9371], ["Ga", 0.2307, 0.6996, 0.7717], ["O", 0.4446, 0.4211, 0.7584], ["Ga", 0.2207, 0.9977, 0.7829], ["Ca", 0.6696, 0.8706, 0.8827], ["Ga", 0.3934, 0.8917, 0.8276], ["O", 0.4756, 0.4693, 0.6494], ["O", 0.9678, 0.5475, 0.8098], ["Ga", 0.9503, 0.0436, 0.778], ["Ga", 0.8429, 0.8489, 0.9379], ["Ga", 0.6855, 0.1795, 0.9459], ["O", 0.1385, 0.8094, 0.7714], ["Ga", 0.2515, 0.212, 0.8457], ["Ga", 0.6713, 0.1347, 0.7753], ["Ga", 0.3197, 0.385, 0.6715], ["Ga", 0.8477, 0.3279, 0.6777], ["O", 0.8889, 0.022, 0.6883], ["O", 0.006, 0.2014, 0.7551], ["Ga", 0.8338, 0.8513, 0.6675], ["Ga", 0.3374, 0.3141, 0.9364], ["O", 0.1583, 0.8164, 0.6438], ["O", 0.3417, 0.4107, 0.8607], ["O", 0.8334, 0.9731, 0.81], ["O", 0.8451, 0.1785, 0.9596], ["O", 0.5506, 0.8883, 0.8425], ["O", 0.8153, 0.729, 0.6973], ["O", 0.67, 0.3225, 0.9617], ["Ga", 0.1714, 0.3862, 0.8842], ["O", 0.1324, 0.0166, 0.8582], ["O", 0.8636, 0.2075, 0.6483], ["Ga", 0.0326, 0.3727, 0.7704], ["O", 0.3322, 0.1263, 0.6469], ["Ga", 0.1636, 0.9909, 0.9422], ["O", 0.148, 0.8361, 0.9614], ["O", 0.8545, 0.2863, 0.7866], ["O", 0.3627, 0.0233, 0.8075], ["O", 0.5763, 0.9318, 0.7821], ["Ga", 0.0117, 0.0569, 0.8816], ["Ca", 0.0135, 0.6798, 0.7164], ["O", 0.8636, 0.73, 0.811], ["Ga", 0.1537, 0.8685, 0.8842], ["Ca", 0.4684, 0.098, 0.8891], ["O", 0.0081, 0.9756, 0.6458], ["Ga", 0.2413, 0.1124, 0.7144], ["O", 0.4803, 0.3463, 0.9099], ["Ga", 0.7305, 0.5302, 0.6749], ["O", 0.1843, 0.5629, 0.8602], ["O", 0.0349, 0.5406, 0.9588], ["Ga", 0.5037, 0.8276, 0.9451], ["O", 0.1714, 0.241, 0.9138], ["O", 0.1916, 0.3931, 0.7894], ["O", 0.2366, 0.1267, 0.7545], ["O", 0.851, 0.6889, 0.9601], ["O", 0.0737, 0.0089, 0.7997], ["Ga", 0.9973, 0.2076, 0.9341], ["Ga", 0.5153, 0.1713, 0.667], ["O", 0.8707, 0.4999, 0.688], ["O", 0.6944, 0.2106, 0.9069], ["O", 0.7195, 0.7187, 0.9107], ["O", 0.3555, 0.7077, 0.646], ["O", 0.0024, 0.3493, 0.908], ["Ga", 0.8546, 0.3762, 0.896], ["O", 0.0329, 0.5027, 0.6442], ["O", 0.6578, 0.4219, 0.8107], ["O", 0.3126, 0.8702, 0.8648], ["Ga", 0.5093, 0.5279, 0.7274], ["Ga", 0.7991, 0.762, 0.7357], ["O", 0.2801, 0.5422, 0.9096], ["Ga", 0.5264, 0.862, 0.662], ["O", 0.9601, 0.2805, 0.701], ["Ga", 0.6395, 0.8624, 0.811], ["O", 0.5142, 0.0134, 0.6475], ["Ga", 0.186, 0.5269, 0.9435], ["O", 0.4451, 0.2361, 0.8545], ["Ga", 0.7948, 0.3623, 0.817], ["Ga", 0.3407, 0.667, 0.7094], ["O", 0.6496, 0.3433, 0.648], ["Ga", 0.2805, 0.3026, 0.7737], ["Ga", 0.9544, 0.6714, 0.7849], ["O", 0.1544, 0.7178, 0.9092], ["O", 0.0016, 0.9986, 0.9593], ["Ga", 0.496, 0.2301, 0.8134], ["O", 0.421, 0.1667, 0.7024], ["O", 0.1626, 0.3256, 0.647], ["O", 0.2629, 0.0194, 0.909], ["O", 0.3704, 0.5194, 0.7025], ["O", 0.2996, 0.1598, 0.9603], ["O", 0.6736, 0.5629, 0.8622], ["O", 0.1957, 0.2238, 0.6924], ["Ga", 0.0316, 0.5806, 0.8481], ["O", 0.6749, 0.8463, 0.6471], ["O", 0.8639, 0.8776, 0.8643], ["Ga", 0.841, 0.6933, 0.8851], ["O", 0.3434, 0.682, 0.9623], ["O", 0.3314, 0.2499, 0.8083], ["O", 0.8911, 0.0351, 0.9118], ["O", 0.1901, 0.6684, 0.6964], ["O", 0.872, 0.4041, 0.8562], ["O", 0.6345, 0.1793, 0.8164], ["Ga", 0.88, 0.1073, 0.7228], ["Ga", 0.9502, 0.9036, 0.8292], ["O", 0.8564, 0.6482, 0.7523], ["O", 0.607, 0.4529, 0.7081], ["Ga", 0.1719, 0.6643, 0.6578], ["O", 0.8005, 0.6725, 0.6462], ["O", 0.6146, 0.7155, 0.7406], ["O", 0.3745, 0.7344, 0.7471], ["O", 0.667, 0.2192, 0.6942], ["O", 0.5767, 0.2184, 0.7599], ["O", 0.0025, 0.7236, 0.8617], ["O", 0.6705, 0.8376, 0.9589], ["O", 0.2935, 0.7226, 0.8086], ["O", 0.5748, 0.6716, 0.8147], ["O", 0.0796, 0.5457, 0.7558], ["Ga", 0.0134, 0.1971, 0.6709], ["Ca", 0.334, 0.5501, 0.8227], ["Ga", 0.0099, 0.6797, 0.9367], ["Ga", 0.1659, 0.9717, 0.6612], ["O", 0.509, 0.831, 0.7005], ["Ga", 0.683, 0.5925, 0.8213], ["Ga", 0.587, 0.2779, 0.7231], ["O", 0.46, 0.4625, 0.9603], ["O", 0.1401, 0.9343, 0.6996], ["Ga", 0.2951, 0.7085, 0.89], ["O", 0.9941, 0.8343, 0.914], ["O", 0.8577, 0.541, 0.9096], ["O", 0.1475, 0.3529, 0.9606]]}, "structure_after_r2scan": {"lattice_angstrom": [[9.567, 5.524, 0.0], [-9.567, 5.524, 0.0], [0.0, 0.0, 46.237]], "sites_fractional": [["Ga", 0.0025, 0.4978, 0.6057], ["Ga", 0.165, 0.8295, 0.6035], ["Ga", 0.0007, 0.9969, 0.6056], ["Ga", 0.1633, 0.3328, 0.6069], ["Ga", 0.3387, 0.67, 0.6056], ["Ga", 0.3339, 0.1639, 0.6071], ["Ga", 0.4943, 0.4942, 0.6099], ["Ga", 0.6696, 0.8325, 0.6065], ["Ga", 0.5008, 0.0027, 0.6067], ["Ga", 0.6648, 0.336, 0.6082], ["Ga", 0.829, 0.6637, 0.6072], ["Ga", 0.835, 0.1722, 0.6092], ["N", 0.1704, 0.6661, 0.5916], ["N", 0.3338, 0.9983, 0.5922], ["N", 0.1678, 0.1657, 0.5935], ["N", 0.332, 0.4994, 0.5938], ["N", 0.5054, 0.838, 0.593], ["N", 0.4974, 0.3316, 0.5933], ["N", 0.6602, 0.6618, 0.5934], ["N", 0.8353, 0.0032, 0.5941], ["N", 0.668, 0.1699, 0.594], ["N", 0.8334, 0.4993, 0.5937], ["N", 0.9963, 0.8287, 0.592], ["N", 0.999, 0.3303, 0.592], ["Ga", 0.1672, 0.6661, 0.55], ["Ga", 0.3341, 0.0005, 0.5503], ["Ga", 0.1673, 0.1669, 0.551], ["Ga", 0.3336, 0.4996, 0.5513], ["Ga", 0.501, 0.8344, 0.5507], ["Ga", 0.4998, 0.3336, 0.5513], ["Ga", 0.665, 0.6653, 0.5512], ["Ga", 0.8336, 0.0013, 0.5513], ["Ga", 0.6676, 0.1678, 0.5515], ["Ga", 0.833, 0.4998, 0.5512], ["Ga", 0.9987, 0.8323, 0.5502], ["Ga", 0.9998, 0.3325, 0.5506], ["N", 0.0, 0.5, 0.5368], ["N", 0.1667, 0.8333, 0.5368], ["N", 0.0, 0.0, 0.5368], ["N", 0.1667, 0.3333, 0.5368], ["N", 0.3333, 0.6667, 0.5368], ["N", 0.3333, 0.1667, 0.5368], ["N", 0.5, 0.5, 0.5368], ["N", 0.6667, 0.8333, 0.5368], ["N", 0.5, 0.0, 0.5368], ["N", 0.6667, 0.3333, 0.5368], ["N", 0.8333, 0.6667, 0.5368], ["N", 0.8333, 0.1667, 0.5368], ["Ga", 0.0, 0.5, 0.4945], ["Ga", 0.1667, 0.8333, 0.4945], ["Ga", 0.0, 0.0, 0.4945], ["Ga", 0.1667, 0.3333, 0.4945], ["Ga", 0.3333, 0.6667, 0.4945], ["Ga", 0.3333, 0.1667, 0.4945], ["Ga", 0.5, 0.5, 0.4945], ["Ga", 0.6667, 0.8333, 0.4945], ["Ga", 0.5, 0.0, 0.4945], ["Ga", 0.6667, 0.3333, 0.4945], ["Ga", 0.8333, 0.6667, 0.4945], ["Ga", 0.8333, 0.1667, 0.4945], ["N", 0.1667, 0.6667, 0.4806], ["N", 0.3333, 1.0, 0.4806], ["N", 0.1667, 0.1667, 0.4806], ["N", 0.3333, 0.5, 0.4806], ["N", 0.5, 0.8333, 0.4806], ["N", 0.5, 0.3333, 0.4806], ["N", 0.6667, 0.6667, 0.4806], ["N", 0.8333, 1.0, 0.4806], ["N", 0.6667, 0.1667, 0.4806], ["N", 0.8333, 0.5, 0.4806], ["N", 0.0, 0.8333, 0.4806], ["N", 1.0, 0.3333, 0.4806], ["Ga", 0.1667, 0.6667, 0.4383], ["Ga", 0.3333, 1.0, 0.4383], ["Ga", 0.1667, 0.1667, 0.4383], ["Ga", 0.3333, 0.5, 0.4383], ["Ga", 0.5, 0.8333, 0.4383], ["Ga", 0.5, 0.3333, 0.4383], ["Ga", 0.6667, 0.6667, 0.4383], ["Ga", 0.8333, 1.0, 0.4383], ["Ga", 0.6667, 0.1667, 0.4383], ["Ga", 0.8333, 0.5, 0.4383], ["Ga", 0.0, 0.8333, 0.4383], ["Ga", 1.0, 0.3333, 0.4383], ["N", 0.0, 0.5, 0.4245], ["N", 0.1667, 0.8333, 0.4245], ["N", 0.0, 0.0, 0.4245], ["N", 0.1667, 0.3333, 0.4245], ["N", 0.3333, 0.6667, 0.4245], ["N", 0.3333, 0.1667, 0.4245], ["N", 0.5, 0.5, 0.4245], ["N", 0.6667, 0.8333, 0.4245], ["N", 0.5, 0.0, 0.4245], ["N", 0.6667, 0.3333, 0.4245], ["N", 0.8333, 0.6667, 0.4245], ["N", 0.8333, 0.1667, 0.4245], ["Ga", 0.0, 0.5, 0.3821], ["Ga", 0.1667, 0.8333, 0.3821], ["Ga", 0.0, 0.0, 0.3821], ["Ga", 0.1667, 0.3333, 0.3821], ["Ga", 0.3333, 0.6667, 0.3821], ["Ga", 0.3333, 0.1667, 0.3821], ["Ga", 0.5, 0.5, 0.3821], ["Ga", 0.6667, 0.8333, 0.3821], ["Ga", 0.5, 0.0, 0.3821], ["Ga", 0.6667, 0.3333, 0.3821], ["Ga", 0.8333, 0.6667, 0.3821], ["Ga", 0.8333, 0.1667, 0.3821], ["N", 0.1667, 0.6667, 0.3683], ["N", 0.3333, 1.0, 0.3683], ["N", 0.1667, 0.1667, 0.3683], ["N", 0.3333, 0.5, 0.3683], ["N", 0.5, 0.8333, 0.3683], ["N", 0.5, 0.3333, 0.3683], ["N", 0.6667, 0.6667, 0.3683], ["N", 0.8333, 1.0, 0.3683], ["N", 0.6667, 0.1667, 0.3683], ["N", 0.8333, 0.5, 0.3683], ["N", 0.0, 0.8333, 0.3683], ["N", 1.0, 0.3333, 0.3683], ["H", 0.3333, 1.0, 0.3462], ["H", 0.1667, 0.1667, 0.3462], ["H", 0.3333, 0.5, 0.3462], ["H", 0.5, 0.8333, 0.3462], ["H", 0.6667, 0.6667, 0.3462], ["H", 0.6667, 0.1667, 0.3462], ["H", 0.8333, 0.5, 0.3462], ["H", 0.0, 0.8333, 0.3462], ["H", 1.0, 0.3333, 0.3462], ["Ga", 0.0017, 0.5039, 0.999], ["Ga", 0.1654, 0.8327, 0.0006], ["Ga", 0.0019, 0.0002, 0.9998], ["Ga", 0.1642, 0.3359, 0.0004], ["Ga", 0.3343, 0.669, 0.0022], ["Ga", 0.3326, 0.1685, 0.9997], ["Ga", 0.4912, 0.4941, 0.9989], ["Ga", 0.6691, 0.8332, 0.9993], ["Ga", 0.5031, 0.0017, 0.0001], ["Ga", 0.6673, 0.3328, 0.0009], ["Ga", 0.8365, 0.6705, 0.9999], ["Ga", 0.8377, 0.1681, 0.0002], ["N", 0.1671, 0.6683, 0.0145], ["N", 0.3354, 0.0015, 0.0129], ["N", 0.1655, 0.1692, 0.0137], ["N", 0.3309, 0.5002, 0.0145], ["N", 0.5037, 0.8356, 0.0138], ["N", 0.4993, 0.3321, 0.014], ["N", 0.6633, 0.663, 0.0126], ["N", 0.835, 0.9999, 0.0134], ["N", 0.6696, 0.1661, 0.0141], ["N", 0.8354, 0.5025, 0.0133], ["N", 0.0006, 0.8356, 0.0148], ["N", 0.9987, 0.3369, 0.014], ["Ga", 0.1662, 0.6667, 0.0564], ["Ga", 0.3337, 0.0004, 0.0557], ["Ga", 0.1663, 0.167, 0.056], ["Ga", 0.3332, 0.4996, 0.0564], ["Ga", 0.501, 0.834, 0.0562], ["Ga", 0.4997, 0.3332, 0.056], ["Ga", 0.666, 0.6658, 0.0554], ["Ga", 0.8337, 0.9999, 0.0559], ["Ga", 0.6672, 0.1665, 0.0562], ["Ga", 0.8342, 0.5007, 0.0558], ["Ga", 0.9999, 0.8337, 0.0564], ["Ga", 0.9999, 0.3343, 0.0561], ["N", 0.0, 0.5, 0.07], ["N", 0.1667, 0.8333, 0.07], ["N", 0.0, 0.0, 0.07], ["N", 0.1667, 0.3333, 0.07], ["N", 0.3333, 0.6667, 0.07], ["N", 0.3333, 0.1667, 0.07], ["N", 0.5, 0.5, 0.07], ["N", 0.6667, 0.8333, 0.07], ["N", 0.5, 0.0, 0.07], ["N", 0.6667, 0.3333, 0.07], ["N", 0.8333, 0.6667, 0.07], ["N", 0.8333, 0.1667, 0.07], ["Ga", 0.0, 0.5, 0.1123], ["Ga", 0.1667, 0.8333, 0.1123], ["Ga", 0.0, 0.0, 0.1123], ["Ga", 0.1667, 0.3333, 0.1123], ["Ga", 0.3333, 0.6667, 0.1123], ["Ga", 0.3333, 0.1667, 0.1123], ["Ga", 0.5, 0.5, 0.1123], ["Ga", 0.6667, 0.8333, 0.1123], ["Ga", 0.5, 0.0, 0.1123], ["Ga", 0.6667, 0.3333, 0.1123], ["Ga", 0.8333, 0.6667, 0.1123], ["Ga", 0.8333, 0.1667, 0.1123], ["N", 0.1667, 0.6667, 0.1262], ["N", 0.3333, 1.0, 0.1262], ["N", 0.1667, 0.1667, 0.1262], ["N", 0.3333, 0.5, 0.1262], ["N", 0.5, 0.8333, 0.1262], ["N", 0.5, 0.3333, 0.1262], ["N", 0.6667, 0.6667, 0.1262], ["N", 0.8333, 1.0, 0.1262], ["N", 0.6667, 0.1667, 0.1262], ["N", 0.8333, 0.5, 0.1262], ["N", 0.0, 0.8333, 0.1262], ["N", 1.0, 0.3333, 0.1262], ["Ga", 0.1667, 0.6667, 0.1685], ["Ga", 0.3333, 1.0, 0.1685], ["Ga", 0.1667, 0.1667, 0.1685], ["Ga", 0.3333, 0.5, 0.1685], ["Ga", 0.5, 0.8333, 0.1685], ["Ga", 0.5, 0.3333, 0.1685], ["Ga", 0.6667, 0.6667, 0.1685], ["Ga", 0.8333, 1.0, 0.1685], ["Ga", 0.6667, 0.1667, 0.1685], ["Ga", 0.8333, 0.5, 0.1685], ["Ga", 0.0, 0.8333, 0.1685], ["Ga", 1.0, 0.3333, 0.1685], ["N", 0.0, 0.5, 0.1824], ["N", 0.1667, 0.8333, 0.1824], ["N", 0.0, 0.0, 0.1824], ["N", 0.1667, 0.3333, 0.1824], ["N", 0.3333, 0.6667, 0.1824], ["N", 0.3333, 0.1667, 0.1824], ["N", 0.5, 0.5, 0.1824], ["N", 0.6667, 0.8333, 0.1824], ["N", 0.5, 0.0, 0.1824], ["N", 0.6667, 0.3333, 0.1824], ["N", 0.8333, 0.6667, 0.1824], ["N", 0.8333, 0.1667, 0.1824], ["Ga", 0.0, 0.5, 0.2247], ["Ga", 0.1667, 0.8333, 0.2247], ["Ga", 0.0, 0.0, 0.2247], ["Ga", 0.1667, 0.3333, 0.2247], ["Ga", 0.3333, 0.6667, 0.2247], ["Ga", 0.3333, 0.1667, 0.2247], ["Ga", 0.5, 0.5, 0.2247], ["Ga", 0.6667, 0.8333, 0.2247], ["Ga", 0.5, 0.0, 0.2247], ["Ga", 0.6667, 0.3333, 0.2247], ["Ga", 0.8333, 0.6667, 0.2247], ["Ga", 0.8333, 0.1667, 0.2247], ["N", 0.1667, 0.6667, 0.2385], ["N", 0.3333, 1.0, 0.2385], ["N", 0.1667, 0.1667, 0.2385], ["N", 0.3333, 0.5, 0.2385], ["N", 0.5, 0.8333, 0.2385], ["N", 0.5, 0.3333, 0.2385], ["N", 0.6667, 0.6667, 0.2385], ["N", 0.8333, 1.0, 0.2385], ["N", 0.6667, 0.1667, 0.2385], ["N", 0.8333, 0.5, 0.2385], ["N", 0.0, 0.8333, 0.2385], ["N", 1.0, 0.3333, 0.2385], ["H", 0.3333, 1.0, 0.2606], ["H", 0.1667, 0.1667, 0.2606], ["H", 0.3333, 0.5, 0.2606], ["H", 0.5, 0.8333, 0.2606], ["H", 0.6667, 0.6667, 0.2606], ["H", 0.6667, 0.1667, 0.2606], ["H", 0.8333, 0.5, 0.2606], ["H", 0.0, 0.8333, 0.2606], ["H", 1.0, 0.3333, 0.2606], ["O", 0.474, 0.8282, 0.9065], ["Ga", 0.5662, 0.8558, 0.7423], ["O", 0.083, 0.2146, 0.8589], ["O", 0.8806, 0.9315, 0.7451], ["O", 0.7033, 0.0464, 0.7392], ["O", 0.535, 0.0013, 0.9595], ["Ga", 0.5001, 0.4019, 0.873], ["Ca", 0.6595, 0.4993, 0.9369], ["Ga", 0.2248, 0.6874, 0.7715], ["O", 0.4346, 0.3898, 0.7538], ["Ga", 0.2146, 0.9845, 0.783], ["Ca", 0.6659, 0.8619, 0.8826], ["Ga", 0.3888, 0.8798, 0.8273], ["O", 0.4692, 0.4651, 0.649], ["O", 0.9631, 0.5357, 0.8098], ["Ga", 0.9455, 0.0307, 0.7781], ["Ga", 0.8426, 0.8444, 0.9375], ["Ga", 0.6849, 0.176, 0.946], ["O", 0.1326, 0.797, 0.7714], ["Ga", 0.2497, 0.2034, 0.8457], ["Ga", 0.667, 0.1239, 0.7753], ["Ga", 0.3139, 0.3775, 0.6712], ["Ga", 0.8412, 0.319, 0.6791], ["O", 0.885, 0.0146, 0.6885], ["O", 0.0012, 0.1889, 0.7554], ["Ga", 0.8316, 0.8451, 0.6676], ["Ga", 0.3362, 0.3097, 0.9362], ["O", 0.1586, 0.8164, 0.6438], ["O", 0.3391, 0.4027, 0.8607], ["O", 0.8268, 0.9591, 0.8099], ["O", 0.8447, 0.1751, 0.9595], ["O", 0.543, 0.8705, 0.8424], ["O", 0.8116, 0.7221, 0.6974], ["O", 0.6686, 0.3188, 0.9616], ["Ga", 0.169, 0.3797, 0.884], ["O", 0.1318, 0.0098, 0.8589], ["O", 0.8598, 0.2038, 0.6487], ["Ga", 0.0289, 0.3611, 0.7702], ["O", 0.3302, 0.1253, 0.647], ["Ga", 0.164, 0.987, 0.942], ["O", 0.1471, 0.8322, 0.9613], ["O", 0.8506, 0.2754, 0.7865], ["O", 0.3571, 0.012, 0.8077], ["O", 0.5706, 0.9203, 0.7823], ["Ga", 0.0083, 0.0487, 0.881], ["Ca", 0.01, 0.6765, 0.7156], ["O", 0.8584, 0.7167, 0.8106], ["Ga", 0.152, 0.8621, 0.884], ["Ca", 0.4667, 0.09, 0.889], ["O", 0.0051, 0.9714, 0.6457], ["Ga", 0.2347, 0.1051, 0.7148], ["O", 0.4786, 0.3405, 0.9099], ["Ga", 0.7279, 0.5231, 0.6745], ["O", 0.1799, 0.5527, 0.8603], ["O", 0.0336, 0.5365, 0.9588], ["Ga", 0.5031, 0.8242, 0.945], ["O", 0.1703, 0.2368, 0.9138], ["O", 0.1934, 0.3876, 0.788], ["O", 0.2248, 0.1107, 0.7549], ["O", 0.8501, 0.685, 0.96], ["O", 0.0686, 0.9967, 0.8002], ["Ga", 0.9961, 0.2023, 0.9338], ["Ga", 0.5119, 0.1677, 0.6676], ["O", 0.8698, 0.4946, 0.6873], ["O", 0.6922, 0.205, 0.9069], ["O", 0.7181, 0.7125, 0.9105], ["O", 0.3566, 0.7084, 0.6458], ["O", 0.0004, 0.3434, 0.9079], ["Ga", 0.8525, 0.3702, 0.8961], ["O", 0.0386, 0.5031, 0.6438], ["O", 0.6534, 0.41, 0.8105], ["O", 0.3097, 0.8608, 0.8647], ["Ga", 0.5021, 0.5176, 0.7261], ["Ga", 0.7905, 0.7482, 0.7359], ["O", 0.2783, 0.5367, 0.9094], ["Ga", 0.5264, 0.8602, 0.6621], ["O", 0.9536, 0.271, 0.7018], ["Ga", 0.6334, 0.8487, 0.8108], ["O", 0.5133, 0.0116, 0.6478], ["Ga", 0.1848, 0.5227, 0.9434], ["O", 0.4422, 0.2276, 0.8544], ["Ga", 0.7911, 0.3502, 0.8171], ["Ga", 0.3378, 0.6625, 0.709], ["O", 0.6455, 0.3389, 0.6481], ["Ga", 0.2768, 0.2905, 0.7732], ["Ga", 0.9486, 0.6573, 0.7845], ["O", 0.1518, 0.711, 0.9091], ["O", 0.0011, 0.9945, 0.959], ["Ga", 0.4922, 0.2187, 0.8131], ["O", 0.4137, 0.1573, 0.703], ["O", 0.1569, 0.3173, 0.6469], ["O", 0.2628, 0.0121, 0.909], ["O", 0.3638, 0.5129, 0.7018], ["O", 0.2992, 0.1558, 0.9601], ["O", 0.6708, 0.5549, 0.8621], ["O", 0.1906, 0.2178, 0.6927], ["Ga", 0.0277, 0.5712, 0.848], ["O", 0.6741, 0.8434, 0.6472], ["O", 0.8612, 0.8689, 0.8641], ["Ga", 0.839, 0.6852, 0.8849], ["O", 0.3427, 0.6785, 0.9621], ["O", 0.3288, 0.2422, 0.8081], ["O", 0.89, 0.029, 0.9115], ["O", 0.1896, 0.6693, 0.6962], ["O", 0.8681, 0.3952, 0.8563], ["O", 0.6303, 0.1671, 0.8167], ["Ga", 0.8747, 0.0962, 0.7232], ["Ga", 0.9424, 0.8895, 0.8288], ["O", 0.8509, 0.636, 0.7519], ["O", 0.6029, 0.4457, 0.707], ["Ga", 0.1734, 0.665, 0.6576], ["O", 0.799, 0.6677, 0.6462], ["O", 0.6055, 0.7017, 0.7408], ["O", 0.3689, 0.7271, 0.7468], ["O", 0.6607, 0.2149, 0.6952], ["O", 0.5699, 0.2069, 0.7607], ["O", 0.0003, 0.7156, 0.8614], ["O", 0.6702, 0.8339, 0.9586], ["O", 0.287, 0.7108, 0.8085], ["O", 0.5692, 0.6575, 0.8136], ["O", 0.0739, 0.5336, 0.7558], ["Ga", 0.0084, 0.1907, 0.6713], ["Ca", 0.3298, 0.5402, 0.8227], ["Ga", 0.0088, 0.6751, 0.9367], ["Ga", 0.1639, 0.9704, 0.6613], ["O", 0.5079, 0.8252, 0.7005], ["Ga", 0.6786, 0.5803, 0.8212], ["Ga", 0.5764, 0.2709, 0.7243], ["O", 0.4582, 0.4583, 0.9602], ["O", 0.1331, 0.9283, 0.6994], ["Ga", 0.2928, 0.7018, 0.8899], ["O", 0.9927, 0.828, 0.9137], ["O", 0.8553, 0.5349, 0.9095], ["O", 0.1459, 0.3493, 0.9605]]}, "definitions": "The barrier for holes is the channel's valence edge less the insulator's, and that for electrons is the insulator's conduction edge less the channel's. By our own rule, the glass's valence edge passes over one filled level for every 20 anions, which in oxides usually puts it 0.2 to 0.7 eV under the highest, and with nitrogen can put it further. Its conduction edge passes over up to as many empty levels that are spread over fewer than ten atoms.", "run_times": ["r²SCAN and HSE06 on the channel's crystal (4 atoms): 11 s on 16 vCPUs (Intel Xeon).", "melt, quench and vibrations of the glass with PET-MAD, 6 runs (120 atoms): 2,187 to 2,687 s each on 4 vCPUs (AMD EPYC).", "r²SCAN relaxation of the glass in the DFT code, 6 runs (120 atoms): 238 to 759 s each on 16 vCPUs (AMD EPYC, Intel Xeon).", "levels of the glass in the DFT code, once with HSE06 and twice with dielectric-dependent PBE0, 6 runs (120 atoms): 521 to 837 s each on 16 vCPUs (AMD EPYC, Intel Xeon).", "melt and quench of the insulator on the channel with PET-MAD, 10 runs (302 atoms): 956 to 1,864 s each on 16 vCPUs (AMD EPYC, Intel Xeon).", "r²SCAN relaxation of the stack in the DFT code, 10 runs (392 atoms): 348 to 717 s each on 16 vCPUs (AMD EPYC, Intel Xeon)."]}